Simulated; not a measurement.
{"formula": "Fe4Pt15Cu", "space_group": "P4/mmm", "property": "Bader charges", "method": {"name": "r²SCAN, with Bader's analysis of the density", "program": "our DFT code", "known_error": "In our tests on over 100 crystals, our DFT code's and VASP's mean charges of an element differed by 0.01 e in the median, and by about 0.3 e at most, in perchlorates, where our DFT code's match a calculation with all the electrons."}, "notes": ["Sites are numbered by element in the order of the structure's list, and are given only where an element's atoms differ by 0.05 e or more.", "A Bader charge is not an oxidation state: in a salt it's usually smaller, and in an alloy it also counts how the atoms share the space.", "Our own script averages the atoms' charges, and gives any maximum of the density on a bond between two like atoms of a non-metal or metalloid to those atoms.", "Electrons between the atoms, as in an electride, count as an atom's unless the density has a maximum there.", "The values leave out spin–orbit coupling.", "The remaining notes are on the crystal's structure and ground state.", "r²SCAN puts the magnetic metals Cr, Fe and Co too low in energy beside many of their compounds, so one that has been made can seem unstable, most of all where that element is among its competing phases.", "r²SCAN can give a metal moments that are too large, or that the real one lacks, and can choose the wrong order."], "values": {"mean_charges_e": {"Fe": 1.05, "Pt": -0.31, "Cu": 0.48}, "charges_of_unlike_sites_e": {"Pt1": -0.2, "Pt2": -0.36, "Pt3": -0.33, "Pt4": -0.34, "Pt5": -0.27, "Pt6": -0.35}, "mean_basin_volumes_Å3": {"Fe": 9.5, "Pt": 16.3, "Cu": 10.1}}, "structure": {"cell": {"a": 3.897, "c": 19.24}, "sites": [["Fe", "2g", 0, 0, 0.1981], ["Fe", "2g", 0, 0, 0.4], ["Pt", "1c", 0.5, 0.5, 0], ["Pt", "2e", 0, 0.5, 0.5], ["Pt", "2h", 0.5, 0.5, 0.2], ["Pt", "2h", 0.5, 0.5, 0.3998], ["Pt", "4i", 0, 0.5, 0.1005], ["Pt", "4i", 0, 0.5, 0.2998], ["Cu", "1a", 0, 0, 0]], "relaxed_in": "r²SCAN", "starting_structure": "a calculated one from the Alexandria database"}, "ground_state": {"method": "r²SCAN", "program": "our DFT code", "energy_above_hull_meV_per_atom": 3, "magnetic_order": "antiferromagnetic"}, "run_times": {"this_property": ["Our DFT code, r²SCAN single point with Bader charges (40 atoms, 392 k-points, spin-polarised): 8.7 min on 16 vCPUs (Intel Xeon)."]}}